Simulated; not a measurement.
{"formula": "CuSCN", "space_group": "P6_3mc", "property": "point defect", "of": {"defect": "interstitial Cu"}, "method": {"name": "r²SCAN supercell at one k-point, searched from several starting structures in PBEsol, relaxed in VASP, given its energies by single points in our DFT code, corrected for its size, and set against HSE06's band edges", "program": "VASP 6.6.1 for the supercells' structures, with our DFT code for their energies, our DFT code for the band edges and the permittivity, and pydefect 0.10.1 for the correction", "known_error": "This sort of defect wasn't checked systematically, but donors' levels deeper than 0.1 eV were 0.4 eV from measured ones on average, and anion vacancies' 0.6 eV; formation energies were 0.5 eV off for Schottky and Frenkel pairs, nearly all in halides, and a like calculation of neutral oxygen vacancies was 0.8 eV off. All those tests but the oxygen vacancies' had VASP's energies for the supercells, and not our DFT code's. The cells weren't relaxed again in our DFT code, which would usually change the energies only slightly. A capture's relaxation and emission peak are more sensitive to that."}, "notes": ["Charges from +3 to −3 were calculated, in a supercell of 56 atoms whose images lie 10.0 Å apart. There, at one mean-value k-point, away from Γ, VASP relaxed 14 defect structures with PBEsol, and then, with r²SCAN, the best at each charge that the defect held. A relaxation stops, often at its first step in the second functional, once it is predicted to gain under 4 meV more in the first or 8 meV in the second, and that gain is counted. One that runs out of steps may have up to 50 meV left. The size correction (after Kumagai and Oba) uses a static permittivity of 4.8 to 6.4 by axis.", "The remaining notes are on the crystal's structure and ground state.", "r²SCAN puts Cu's and Ag's filled d levels too high, so such a compound's gap is typically 0.6 to 1.1 eV too narrow, and can close."], "caution": "Some of these results are doubtful; see the notes after them.", "structure": {"cell": {"a": 3.789, "c": 10.915}, "sites": [["Cu", "2b", "1/3", "2/3", 0], ["C", "2b", "1/3", "2/3", 0.2793], ["N", "2b", "1/3", "2/3", 0.1726], ["S", "2b", "1/3", "2/3", 0.4315]], "relaxed_in": "r²SCAN", "starting_structure": "a calculated one from the Materials Project"}, "values": {"host_band_gap_eV": 3.2, "stable_charges": [1, -1, -2, -3], "transition_levels": [{"charges": "+1/-1", "above_valence_band_eV": 1.22, "below_conduction_band_eV": 1.98}, {"charges": "-1/-2", "above_valence_band_eV": 1.64, "below_conduction_band_eV": 1.56}, {"charges": "-2/-3", "above_valence_band_eV": 3.0, "below_conduction_band_eV": 0.2}], "formation_energy_with_fermi_level_at_valence_band_top_eV": {"+1": 1.01, "-1": 3.45, "-2": 5.08, "-3": 8.08}, "formation_energy_with_fermi_level_in_mid_gap_eV": 1.85, "growth_for_these_energies": {"chemical_potentials_from_elements_at_0_K_eV": {"Cu": -0.17}, "in_equilibrium_with": ["the phases into which the crystal would decompose, in its place", "solid CuS from our own calculations", "solid Cu₃S₂ (structure by analogy)"]}, "opposite_growth": {"chemical_potentials_from_elements_at_0_K_eV": {"Cu": -0.58}, "in_equilibrium_with": ["the phases into which the crystal would decompose, in its place", "elemental S", "solid CuS from our own calculations"], "adds_to_formation_energy_eV": 0.42}, "unpaired_electrons": {"+1": 0, "-1": 0, "-2": 1, "-3": 0}, "capture_of_a_carrier": {"charge_before": -2, "captures": "hole", "zero_phonon_line_eV": 1.64, "relaxation_energy_eV": 0.13, "mean_phonon_energy_meV": null, "huang_rhys_factor": null, "classical_barrier_to_nonradiative_capture_eV": null, "emission_peak_if_radiative_eV": 1.51, "emission_width_at_300_K_eV": 0.19}}, "ground_state": {"method": "r²SCAN", "program": "our DFT code", "energy_above_hull_meV_per_atom": 286, "magnetic_order": "none"}, "notes_on_the_results": {"notes": ["Aligned by the mean electrostatic potential, HSE06's valence-band top lies 0.64 eV below r²SCAN's, and its conduction-band bottom 0.36 eV above r²SCAN's, whose gap is 2.20 eV with the supercell's settings. Unless it is said below, a deep level stays put while those edges move, so its depth changes by that edge's shift.", "The formation energies and levels are from single points in our DFT code with r²SCAN, at the same k-point, on the structures that VASP relaxed: the perfect cell's and the defect's at charges of +1, 0, −1, −2 and −3, and also as the trapped hole distorts it. The elements' energies are our DFT code's too, as the chemical potentials are. The structures, the spins, the orbitals that decide which states count and the relaxation that follows a capture are VASP's. So are r²SCAN's own gap and band edges above, and the energy by which the perfect crystal traps a carrier, which therefore compares only roughly with the energies here.", "The level (+1/−1) takes more than one electron at once (negative U), and there the charge 0 lies 0.30 eV higher with its hole self-trapped (and its self-interaction taken out).", "At a charge of +1, it has 3 N at 2.03 Å. At a charge of −1, it has 1 C at 1.93 Å, 2 N at 1.99 to 2.11 Å and 1 S at 2.22 Å, and one C atom has moved 1.2 Å away from it. At a charge of −2, with one unpaired electron and 66% of the atoms' spin on two Cu and one S, it has 2 C at 1.88 Å, 1 S at 2.19 Å and 2 Cu at 2.44 to 2.74 Å, and one C atom has moved 1.5 Å towards it. At a charge of −3, it has 2 C at 1.86 to 1.88 Å, 1 S at 2.23 Å and 1 Cu at 2.65 Å, and one C atom has moved 1.6 Å towards it.", "By these energies the crystal can't form from N₂ at 1000 K and 1 bar (−1.03 eV for N), so, of the growths that its competing phases allow, the one that needs the least of that gas is taken, whether or not it is the best. These energies put the crystal 282 meV per atom above its competing phases of other formulas, so it is taken as level with them, which narrows the chemical potentials' range or fixes them. From its element at 0 K, whatever else that would form, it costs 0.16 eV less.", "At a charge of −2 the defect can capture a hole from the valence-band top, which frees 1.64 eV. The atoms then move, and give 0.13 eV to phonons, so the emission peaks at 1.51 eV. Of that relaxation, 0.10 eV is the correction for the cell's size, mostly for the ions' polarisation beyond it. The motion and its forces are only those within the cell. They relax too little within the cell for the phonons' energy to be told from noise, but by a classical estimate the band is 0.19 eV wide at half its height at 300 K. As it came, that energy is 102 meV, for a Huang–Rhys factor of 1.3, which is only for information. The two states' parabolas cross 4.4 eV up, which is the classical barrier to capture without light. Any error in HSE06's gap passes into these energies. The atoms' path between the two charges isn't known, so the phonons' energy, the Huang–Rhys factor and the barrier can't be trusted. This isn't the light of a transition within Cu's own d or f shells, which wasn't calculated. With so little relaxation the barrier can't be told from noise either. In our tests in GaN, this method's emission peaks were 0.15 to 0.9 eV too low.", "Where Cu has a partly filled d or f shell, its levels are less sure, since r²SCAN misplaces such a shell. That near the conduction-band bottom, and at so high a charge, (−2/−3) may not lie in the gap at all, given the error of the correction for the cell's size.", "With the Fermi level at the valence-band top, the formation energy is 2.53 eV at a charge of 0. By these runs that charge is never stable.", "With the Fermi level less than 0.66 eV below the conduction-band bottom its energy is below zero, so it would form until it had pushed the Fermi level back. No growth is in equilibrium with so unstable a crystal. Its own atoms' chemical potentials are on average 0.28 eV higher than those that are used, and one element's may be many times that, which would shift the formation energies, but not the levels.", "The size correction reaches 2.7 eV, so the energy at a charge of −3 is less sure. The level (−2/−3) lies inside r²SCAN's own conduction band, and would leave the gap if it moved with that edge to HSE06's. By this method, the last electron at a charge of −3 is bound hardly more deeply, if at all, than one that traps itself in the perfect crystal, which gains 0.42 eV with its self-interaction avoided. So it may belong or pass to the host, and that charge may not be stable. Each charge's spin was chosen at a k-point that splits degenerate levels, and in PBEsol unless another came close there, so a higher one may be the true one. Only its likeliest places were calculated, so a lower one may have been missed. Only the nearest neighbours are listed, so longer bonds may be left out. HSE06 often makes so wide a gap too narrow, by a few tenths of an eV or, in the widest, by over 2 eV, so levels may lie further from one edge or both than is given, and one just inside the true gap may be missed. The edges' error also passes into the formation energies of charged states, and of those with a shallow or localised carrier."]}, "run_times": {"this_property": ["Our DFT code, r²SCAN single point, 8 runs: from 6 s (8 atoms, 108 k-points) to 51 s (57 atoms, 1 k-point, spin-polarised, charged cell) on 4 vCPUs (Intel Xeon), summing to 4.2 min.", "Our DFT code, HSE06 single point with band energies (8 atoms, 108 k-points, bands at 2 k-points): 28 s on 16 vCPUs (AMD EPYC).", "Our DFT code, r²SCAN single point with band energies, 2 runs (8 atoms, 192 k-points): 6 s (bands at 4 k-points) and 15 s (bands at 17 k-points) on 4 vCPUs (Intel Xeon).", "Our DFT code, r²SCAN DFPT Γ-point phonons, permittivity and Born charges with their ground state (8 atoms, 147 k-points, further k-points of its own for the field's response): 1.9 min on 4 vCPUs (Intel Xeon Platinum 8259CL).", "pydefect, finite-size charge corrections, 25 runs: 2 to 4 s each on 4 vCPUs, summing to 65 s.", "Its runs, timed or not, include those on the perfect crystal, and any on an element, but not those behind its hull of competing phases."]}}